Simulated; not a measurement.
{"guest": "As", "face": "tetragonal MoSi₂(110)", "about": "As in place of Mo, from the face inwards. That bears on whether it gathers at the face of a growing film of MoSi2, or is buried in it. The face was cut from the crystal with a = 3.22, c = 7.87 Å, with Mo and Si outermost.", "method": "Plane-wave PAW DFT in VASP 6.6.1, with its usual datasets at 450 eV. rev-vdW-DF2 made the structures, from the proposals of the learned potential PET-MAD. RPBE, BEEF-vdW and r²SCAN+rVV10 are single points on those, with all lengths scaled to each one's own lattice. The face is an ideal one, in a small cell with no other defect, and energies are electronic unless they say otherwise. The slab is Mo18Si36, 11.4 Å thick with its lowest 18 atoms held, in a cell of 0.54 nm² by 24.9 Å. Its k-mesh is 3×3 for structures and 5×5 for energies, which are extrapolated from a Gaussian smearing of 0.2 eV, and have a dipole correction. The slab's runs have no spin, and each state was tested for a magnet from one start in rev-vdW-DF2. Against rev-vdW-DF2's, lengths are +0.5% in RPBE, +0.0% in BEEF-vdW, -0.5% in r²SCAN+rVV10. The guest is counted from AsH3 less 3/2 H2, in the gas, and the atom that it replaces from solid Mo, which needn't be in equilibrium with this compound.", "search": "One Mo atom was replaced in each of 3 of its planes. At each site, PET-MAD relaxed 32 starts up to 1.5 Å off the site, and DFT the lowest one or two that stayed within 2.4 Å of it and left the other atoms on theirs. Any structure in which whole planes of the film had slid was set aside, even if lower, since these values are for the unfaulted film. The guest may be lower between the atoms, on top of the face, or where a neighbour has filled the site, none of which is sought here, and nor is any barrier.", "known_errors": ["Our check against measurements, mostly quoted ones, had only lone atoms in pure metals, with no halogen and only two on a lattice site. It added the interstitials' zero-point energies. For the deepest H's energy against the enthalpy of solution in the bulk, in 14 cases (H), rev-vdW-DF2 was off by a mean 0.11 eV (24% of their mean size), and by 21% in the changes between them, which met our mark. The first figure is 42% in RPBE, 52% in BEEF-vdW and 23% in r²SCAN+rVV10. For the face's state against the deepest, beside the enthalpy of segregation, in 15 cases (C, S, Si and H), rev-vdW-DF2 was off by a mean 0.29 eV (23% of their mean size), and by 56% in the changes between them, which missed our mark. The first figure is 25% in RPBE, 25% in BEEF-vdW and 30% in r²SCAN+rVV10. Those on a lattice site were off by 0.70 eV (50%) and 0.75 eV (79%), against measurements that we had marked beforehand as weak.", "In random samples, the differences between a case's states and tops moved by a mean 0.01 eV (1% of their mean size) and at most 0.10 eV, in 174 cases, with two more k-points each way in rev-vdW-DF2. Lone atoms' formation energies then moved by a mean 0.01 eV (1% of their mean size) and at most 0.14 eV, in 171 cases. The Bader charges' grid wasn't tested.", "Our DFT code, a second code with its own datasets, differed on the energies between states and tops by a mean 0.02 eV (1% of their mean size) and at most 0.14 eV, in 122 cases, and in r²SCAN+rVV10 by a mean 0.02 eV (1% of their mean size) and at most 0.15 eV, in 122 cases. It didn't repeat the formation energies.", "On lattice sites, a larger slab moved those differences in rev-vdW-DF2 by a mean 0.11 eV (13% of their mean size) and at most 0.53 eV, in 18 cases, and the formation energies by a mean 0.09 eV (5% of their mean size) and at most 0.59 eV, in 20 cases.", "Between the atoms, a larger slab moved those differences in rev-vdW-DF2 by a mean 0.08 eV (4% of their mean size) and at most 0.37 eV, in 9 cases, and the formation energies by a mean 0.05 eV (4% of their mean size) and at most 0.20 eV, in 9 cases.", "With three times the starts, on the same potential, 1 of 119 states and 1 of 15 tops were new or over 0.05 eV lower."], "sites": [{"site_under_the_outermost_atoms_Å": 0.1, "the_guest_lies": "beside or over the vacancy, rather than in it", "formation_energy_eV": {"rev-vdW-DF2": 0.17, "RPBE": 0.73, "BEEF-vdW": 0.43, "r²SCAN+rVV10": 0.6, "range": "0.56 eV, 116% of their mean size", "signs": "agree"}, "energy_over_that_at_4.6_Å_eV": {"rev-vdW-DF2": -3.94, "RPBE": -3.98, "BEEF-vdW": -4.1, "r²SCAN+rVV10": -4.48, "range": "0.54 eV, 13% of their mean size", "signs": "agree"}, "in_rev-vdW-DF2": {"move_off_the_site_Å": 1.82, "height_over_the_clean_face's_outermost_atoms_Å": 1.38, "nearest_neighbours_Å": {"Si": [2.31, 2.57, 2.57]}, "bader_charge_e": -0.51, "largest_move_of_a_film_atom_Å": 0.48, "it_and_its_neighbours_Å": "As 0.00 0.00 1.38; Si 1.01 -1.75 0.25; Si 1.95 0.94 0.00; Si -1.79 -1.22 0.00"}}, {"site_under_the_outermost_atoms_Å": 2.3, "the_guest_lies": "beside or over the vacancy, rather than in it", "formation_energy_eV": {"rev-vdW-DF2": 3.05, "RPBE": 3.71, "BEEF-vdW": 3.55, "r²SCAN+rVV10": 4.0, "range": "0.95 eV, 27% of their mean size", "signs": "agree"}, "energy_over_that_at_4.6_Å_eV": {"rev-vdW-DF2": -1.06, "RPBE": -1.0, "BEEF-vdW": -0.99, "r²SCAN+rVV10": -1.08, "range": "0.09 eV, 9% of their mean size", "signs": "agree"}, "in_rev-vdW-DF2": {"move_off_the_site_Å": 0.89, "height_over_the_clean_face's_outermost_atoms_Å": -1.42, "nearest_neighbours_Å": {"Si": [2.53, 2.57, 2.72, 2.8, 2.8, 2.84, 2.84, 2.85], "Mo": [2.62, 2.62]}, "bader_charge_e": -0.38, "largest_move_of_a_film_atom_Å": 0.74, "it_and_its_neighbours_Å": "As 0.00 0.00 -1.42; Si -0.67 1.17 0.72; Si 0.74 -1.29 0.68; Mo -1.93 -1.20 -0.12; Mo 2.01 1.07 -0.12; Si -1.30 2.26 -2.20; Si 1.45 2.24 -2.28; Si -2.66 -0.13 -2.28; Si 2.71 -0.02 -2.28; Si -1.34 -2.36 -2.28; Si 1.37 -2.38 -2.21"}}, {"site_under_the_outermost_atoms_Å": 4.6, "the_guest_lies": "in the site", "formation_energy_eV": {"rev-vdW-DF2": 4.11, "RPBE": 4.71, "BEEF-vdW": 4.54, "r²SCAN+rVV10": 5.08, "range": "0.97 eV, 21% of their mean size", "signs": "agree"}, "in_rev-vdW-DF2": {"move_off_the_site_Å": 0.62, "height_over_the_clean_face's_outermost_atoms_Å": -3.99, "nearest_neighbours_Å": {"Si": [2.43, 2.57, 2.59, 2.7, 2.7, 2.81, 2.81, 2.92], "Mo": [2.81, 2.81]}, "bader_charge_e": -0.44, "largest_move_of_a_film_atom_Å": 0.42, "it_and_its_neighbours_Å": "As 0.00 0.00 -3.99; Si -0.62 1.07 -1.90; Si -1.26 2.19 -4.45; Si 0.78 -1.36 -1.93; Si -2.63 -0.26 -4.56; Si 1.54 2.14 -4.56; Si -1.22 -2.46 -4.55; Si 2.74 -0.18 -4.55; Mo -1.83 -1.28 -2.29; Mo 2.03 0.94 -2.29; Si 1.44 -2.49 -4.54"}}], "doubts": ["Some of these results are doubtful; see the notes after them."], "notes_on_the_results": {"doubts": ["The state at 0.1 Å isn't the lowest that was found. A structure with the guest over 2.4 Å from the site lies 0.60 eV lower, in rev-vdW-DF2 on the structures' mesh, and such structures weren't sought for themselves.", "The state at 2.3 Å isn't the lowest that was found. A structure with one of the film's atoms moved by over 1.5 Å lies 0.21 eV lower, in rev-vdW-DF2 on the structures' mesh, and such structures weren't sought for themselves."]}, "run_times": ["rev-vdW-DF2 single points on a crystal at several volumes in VASP, 2 runs (1 to 3 atoms): 353 to 444 s each on 16 vCPUs (AMD EPYC).", "RPBE single points on a crystal at several volumes in VASP, 2 runs (1 to 3 atoms): 25 to 72 s each on 16 vCPUs (AMD EPYC).", "BEEF-vdW single points on a crystal at several volumes in VASP, 2 runs (1 to 3 atoms): 420 to 454 s each on 16 vCPUs (AMD EPYC).", "r²SCAN+rVV10 single points on a crystal at several volumes in VASP, 2 runs (1 to 3 atoms): 94 to 568 s each on 16 vCPUs (AMD EPYC).", "a search with the learned potential PET-MAD, 4 runs (54 atoms): 47 to 87 s each on 16 vCPUs (AMD EPYC).", "rev-vdW-DF2 relaxation of a slab in VASP, with the learned potential PET-MAD choosing the steps, 8 runs (54 atoms): 353 to 888 s each on 16 vCPUs (AMD EPYC, Intel Xeon).", "rev-vdW-DF2 single point on a slab in VASP, with Bader's charges by critic2, 4 runs (54 atoms): 416 to 701 s each on 16 vCPUs (AMD EPYC, Intel Xeon).", "RPBE, BEEF-vdW and r²SCAN+rVV10 single points on a slab in VASP, 4 runs (54 atoms): 1,920 to 3,429 s each on 16 vCPUs (AMD EPYC, Intel Xeon).", "rev-vdW-DF2 test for spin in VASP, 4 runs (54 atoms): 1,230 to 6,963 s each on 16 vCPUs (AMD EPYC, Intel Xeon).", "rev-vdW-DF2 relaxation of a molecule, and its single points in four functionals, in VASP, 2 runs (2 to 4 atoms): 132 to 254 s each on 16 vCPUs (AMD EPYC)."]}